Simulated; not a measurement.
{"formula": "CoNi3Ir2", "space_group": "Fddd", "property": "orbital make-up of the electronic states", "method": {"name": "r²SCAN, with Löwdin's projections of the states", "program": "our DFT code", "known_error": "In our tests on 61 crystals, our DFT code and VASP agreed within 0.05 eV on a centre and 1 point on a share nine times in ten, but another choice of orbitals often changes a share by 10 to 60% of itself, and typically moves a centre by 0.1 eV, or by 0.3 for an early metal's d and 0.7 for a metal's p."}, "notes": ["Our DFT code projects the states on free atoms' orbitals, made orthogonal by Löwdin's method, and our own script averages over energy, so counts and shares are approximate.", "A shell's centre is the mean energy of the middle 80% of its filled states, over all its element's atoms, and its marks are the means around their 10% and 90% points. Its count includes its share of the bonds, so a formally empty shell has one too.", "Energies are from the Fermi level, and states are counted down to −12 eV. A shell may have gaps between its marks, so its centre is a mean and needn't be a level. Weight in a distant band can pull a mark far out, and the centre too.", "Densities of states are of both spins, and are converged to about 5%, except beside narrow peaks and in dips. Those at the Fermi level are averaged over about 0.1 eV, so beside a steep edge they take in its tail.", "The rest of the states lies in shells that aren't named, such as most elements' outer s, or in no orbital, as between the atoms. Most metals' empty p shells aren't projected on, so their neighbours' counts and shares take in part of that weight.", "These states are calculated without spin–orbit coupling, which would split Ir 5d.", "The remaining notes are on the crystal's structure and ground state.", "r²SCAN puts the magnetic metals Cr, Fe and Co too low in energy beside many of their compounds, so one that has been made can seem unstable, most of all where that element is among its competing phases.", "r²SCAN can give a metal moments that are too large, or that the real one lacks, and can choose the wrong order."], "structure": {"origin_choice": 2, "cell": {"a": 5.147, "b": 7.276, "c": 15.384}, "sites": [["Co", "8a", 0.125, 0.125, 0.125], ["Ni", "8b", 0.125, 0.125, 0.625], ["Ni", "16g", 0.125, 0.125, 0.4579], ["Ir", "16g", 0.125, 0.125, 0.2935]], "relaxed_in": "r²SCAN", "starting_structure": "a calculated one from the Alexandria database"}, "values": {"filled_shells": {"Co 3d": {"electrons_per_atom": 7.7, "centre_eV": -2.8, "lower_mark_eV": -5.3, "upper_mark_eV": -0.7}, "Ni 3d": {"electrons_per_atom": 8.7, "centre_eV": -2.28, "lower_mark_eV": -4.5, "upper_mark_eV": -0.7}, "Ir 5d": {"electrons_per_atom": 8.0, "centre_eV": -3.64, "lower_mark_eV": -6.0, "upper_mark_eV": -0.7}}, "states_at_the_fermi_level_per_eV_per_atom": 0.94, "mean_states_per_eV_per_atom_in_ranges_from_the_fermi_level": {"−1.5 to 0 eV": 1.47, "−0.3 to 0 eV": 1.04, "0 to 0.3 eV": 0.91, "0 to 1.5 eV": 0.85}, "shares_at_the_fermi_level_percent": {"Ni 3d": 42, "Ir 5d": 33, "Co 3d": 19, "the rest": 6}, "states_at_the_fermi_level_per_eV_per_atom_of_its_element": {"Co 3d": 1.08, "Ni 3d": 0.79, "Ir 5d": 0.93}}, "ground_state": {"method": "r²SCAN", "program": "our DFT code", "energy_above_hull_meV_per_atom": 43, "magnetic_order": "ferromagnetic"}, "notes_on_the_results": {"notes": ["Within 1.5 eV of the Fermi level the density of states, per eV and atom and averaged over about 0.1 eV, is highest (2.07) at the lower end of that range. Within 1.5 eV of the Fermi level it is lowest (0.39) at the upper end of that range."]}, "run_times": {"this_property": ["Our DFT code, r²SCAN single point with density of states (12 atoms, 9×9×9 k-mesh, 16×16×16 k-mesh for the density of states, spin-polarised): 3.8 min on 16 vCPUs (Intel Xeon)."]}}